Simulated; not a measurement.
{"formula": "Li2PbRuF8", "space_group": "C2/m", "property": "relaxed structure and formation energy", "method": {"name": "r²SCAN", "program": "dft", "known_error": "On oxides and halides in our tests, it missed measured formation enthalpies by 0.07 eV per atom and volumes by 1% on average. Its competing phases and elements may have used any of our builds. Put on one zero, their energies agreed within 0.13 meV per atom in nine of ten, but about one magnetic run in fifty ended in another state."}, "notes": ["A learned potential took the relaxation's first steps, and DFT finished it. No distortion of lower symmetry was looked for, except any that an order of spins or orbitals brings, so the crystal may be unstable against one.", "The values with spin–orbit coupling rest on a further run, with no atom moved and the spins started along c. All the others leave it out. In our tests on four compounds of Pb, formation energies lay 0.12 eV per atom below measured enthalpies on average without the coupling, and 0.03 below with it.", "The hull is built from a list of measured and predicted phases of these elements, in the same method. Most of those were relaxed by a learned potential and then loosely by DFT, which in a few left the potential's cell as it was.", "In our tests the cohesive energies of 22 transition metals missed by 0.4 eV per atom on average, and a compound carries its elements' errors in proportion.", "Without spin–orbit coupling, which lowers free atoms of Tl, Pb, Bi and Po, the cohesive energy is too high.", "A label such as F1 counts that element's sites, in the structure's order.", "The formation energy is relative to bcc Li, fcc Pb, hcp Ru and F₂ molecules.", "Our list of phases has no other structure of this formula, so none was compared.", "Its gap is called direct or indirect in the zone of the magnetic cell, which is twice as large as the crystal's primitive cell and folds its bands.", "The magnetic orders were compared without spin–orbit coupling, which is strong on Ru, and can change which is lowest.", "r²SCAN can choose the wrong magnetic order, or give one to a crystal that really has none."], "caution": "Some of these results are doubtful; see the notes after them.", "values": {"formation_energy_eV_per_atom": -2.498, "energy_above_hull_meV_per_atom": 71, "cohesive_energy_eV_per_atom": 4.11, "band_gap_eV": 0.98, "gap_is_direct": true, "least_direct_gap_eV": 0.98, "density_g_per_cm3": 4.9, "volume_Å3_per_atom": 13.4, "magnetic_order": "antiferromagnetic", "kind_of_order_is_decided_in_this_method": false, "net_moment_μB_per_formula_unit": 0.0, "formation_energy_with_spin_orbit_eV_per_atom": -2.467, "band_gap_with_spin_orbit_eV": 0.98, "dimensions_of_bonding": 3, "is_polar": false, "nearest_neighbours_Å": {"Ru–F": 1.86, "Li–F": 1.9, "Pb–F": 2.39}, "neighbours": {"Li": "5 F (4 at 1.90 to 1.97 and 1 at 2.27 Å)", "Pb": "6 F (2 at 2.39 and 4 at 2.52 Å)", "Ru": "6 F (2 at 1.86 and 4 at 1.96 Å) [RuF₆ octahedron, angles 85 to 95°]", "F1": "1 Ru at 1.86 Å and 1 Li at 2.27 Å", "F2": "2 Li at 1.90 and 1.97 Å (99° apart) and 1 Pb at 2.39 Å", "F3": "1 Li at 1.92 Å, 1 Ru at 1.96 Å and 1 Pb at 2.52 Å"}, "shortest_distances_of_other_pairs_Å": {"Li–Li": 2.94, "Li–Pb": 3.43, "Pb–Ru": 3.59, "Li–Ru": 3.77}, "lowest_mixture_of_other_formulas": [{"formula": "Li2RuF6", "space_group": "P4_2/mnm", "share_of_atoms": 0.75, "formation_energy_eV_per_atom": -2.573, "structure_is_from": "the Materials Project"}, {"formula": "PbF2", "space_group": "Fm-3m", "share_of_atoms": 0.25, "formation_energy_eV_per_atom": -2.557, "structure_is_from": "the Materials Project"}], "energy_above_that_mixture_meV_per_atom": 71}, "structure": {"cell": {"a": 7.292, "b": 6.198, "c": 7.181, "beta": 97.73}, "sites": [["Li", "4i", 0.4698, 0, 0.7934], ["Pb", "2a", 0, 0, 0], ["Ru", "2c", 0, 0, 0.5], ["F", "4i", 0.2575, 0, 0.5316], ["F", "4i", 0.3277, 0, -0.0038], ["F", "8j", -0.0065, 0.2144, 0.298]], "relaxed_in": "r²SCAN", "before_relaxation": {"source": "a calculated one from the Alexandria database", "space_group": "C2/m", "cell": {"a": 7.389, "b": 6.396, "c": 7.244, "beta": 95.5}, "sites": [["Li", "4i", 0.4739, 0, 0.7933], ["Pb", "2a", 0, 0, 0], ["Ru", "2c", 0, 0, 0.5], ["F", "4i", 0.2567, 0, 0.5307], ["F", "4i", 0.3263, 0, 0.0016], ["F", "8j", 0.0004, 0.2119, 0.2979]]}}, "notes_on_the_results": {"notes": ["The lowest orders that were compared lie within 1 meV per magnetic atom of each other, so in this method the crystal would order only below about 10 K, if at all, unless other pairs of spins couple more strongly.", "Through its 5 F, Li shares an edge with 1 Li, and corners with 4 Pb and 3 Ru. Through its 6 F, Pb shares edges with 2 Ru, and corners with 8 Li. Through its 6 F, Ru shares edges with 2 Pb, and corners with 6 Li.", "The magnetic order is undecided, since the lowest states are too close to rank with confidence.", "The gap depends on the order: in r²SCAN and on the same k-points, another state, with a net moment of 2.0 μB per formula unit, has a gap that is 0.23 eV narrower.", "Without a U, the gap in r²SCAN of a compound with moments on an open d shell can be several times too narrow."]}, "run_times": {"relaxation_and_ground_state": ["The learned potential PET-MAD, first guess at the structure, which DFT may not use (12 atoms): 12 s on 4 vCPUs (AMD EPYC).", "r²SCAN single point, 5 runs (12 atoms): from 4 s (108 k-points, light settings) to 7 s (120 k-points, spin-polarised, light settings) on 4 vCPUs (AMD EPYC), summing to 30 s.", "r²SCAN single point, 7 runs (spin-polarised): from 6 s (12 atoms, 256 k-points) to 18 s (24 atoms, 128 k-points) on 16 vCPUs, summing to 70 s.", "r²SCAN relaxation (12 atoms, 108 k-points, spin-polarised, 7 steps): 11 s on 16 vCPUs (Intel Xeon).", "r²SCAN single point with band energies, 3 runs (24 atoms, spin-polarised): from 19 s (48 k-points, bands at 12 k-points) to 29 s (128 k-points, bands at 130 k-points) on 16 vCPUs (Intel Xeon), summing to 73 s.", "r²SCAN+SOC single point with band energies (24 atoms, 48 k-points, bands at 12 k-points): 66 s on 16 vCPUs (Intel Xeon).", "Together these used 61 vCPU-minutes."]}}